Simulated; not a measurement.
{"formula": "Cd3ZnO4", "space_group": "Pmn2_1", "property": "Raman spectrum", "method": {"name": "harmonic modes at Γ, from force constants, Born charges and Raman tensors by perturbation theory in r²SCAN, with Placzek's formula for a powder's areas at 532 nm and 300 K, off resonance", "program": "The DFT code, with our own scripts for the modes, their symmetries and their areas", "known_error": "In our tests on 40 insulators, half of 110 measured Raman lines were met within 1.4%, and nine in ten within 7%."}, "notes": ["Strongest means of largest area. Widths aren't calculated, and a narrow line may stand taller.", "Only a few kinds of bond are examined in naming a mode's motion, so it may also stretch others.", "Polar modes are given at their transverse frequencies, with only the Raman area that is scattered within about 15 cm⁻¹ of those. Their longitudinal and oblique waves scatter at other frequencies, and are left out of the lines, the total and the shares.", "Stability away from Γ wasn't calculated.", "The remaining notes are on the crystal's structure and ground state.", "The gap of an oxide of Zn, Cd, In or tetravalent Sn in r²SCAN is often half the real one."], "caution": "Some of these results are doubtful; see the notes after them.", "values": {"lines_allowed_by_symmetry": 45, "strongest_line_cm-1": null, "strongest_line_percent_of_area": null, "strongest_line_efficiency_1e-9_per_cm_per_sr": null, "total_efficiency_1e-9_per_cm_per_sr": null, "lines": [{"frequency_cm-1": 50, "symmetry": "A2", "area_percent_of_strongest": null, "kinetic_energy_and_motion": "Cd 87%"}, {"frequency_cm-1": 59, "symmetry": "A1", "area_percent_of_strongest": null, "kinetic_energy_and_motion": "Cd 86%"}, {"frequency_cm-1": 62, "symmetry": "A2", "area_percent_of_strongest": null, "kinetic_energy_and_motion": "Cd 71%, Zn 18%"}, {"frequency_cm-1": 77, "symmetry": "B1", "area_percent_of_strongest": null, "kinetic_energy_and_motion": "Cd 92%"}, {"frequency_cm-1": 78, "symmetry": "A2", "area_percent_of_strongest": null, "kinetic_energy_and_motion": "Cd 90%"}, {"frequency_cm-1": 79, "symmetry": "B2", "area_percent_of_strongest": null, "kinetic_energy_and_motion": "Cd 93%"}, {"frequency_cm-1": 87, "symmetry": "A1", "area_percent_of_strongest": null, "kinetic_energy_and_motion": "Cd 63%, Zn 27%"}, {"frequency_cm-1": 91, "symmetry": "B1", "area_percent_of_strongest": null, "kinetic_energy_and_motion": "Cd 83%"}, {"frequency_cm-1": 94, "symmetry": "B2", "area_percent_of_strongest": null, "kinetic_energy_and_motion": "Cd 50%, Zn 40%"}, {"frequency_cm-1": 112, "symmetry": "A1", "area_percent_of_strongest": null, "kinetic_energy_and_motion": "Cd 85%"}, {"frequency_cm-1": 112, "symmetry": "A2", "area_percent_of_strongest": null, "kinetic_energy_and_motion": "Cd 93%"}, {"frequency_cm-1": 113, "symmetry": "B1", "area_percent_of_strongest": null, "kinetic_energy_and_motion": "Cd 84%"}, {"frequency_cm-1": 117, "symmetry": "B2", "area_percent_of_strongest": null, "kinetic_energy_and_motion": "Cd 77%, Zn 17%"}, {"frequency_cm-1": 126, "symmetry": "A1", "area_percent_of_strongest": null, "kinetic_energy_and_motion": "Cd 64%, Zn 29%"}, {"frequency_cm-1": 154, "symmetry": "B2", "area_percent_of_strongest": null, "kinetic_energy_and_motion": "Cd 97%"}, {"frequency_cm-1": 182, "symmetry": "A2", "area_percent_of_strongest": null, "kinetic_energy_and_motion": "Zn 62%, Cd 31%"}, {"frequency_cm-1": 186, "symmetry": "B2", "area_percent_of_strongest": null, "kinetic_energy_and_motion": "Zn 57%, Cd 37%"}, {"frequency_cm-1": 190, "symmetry": "B1", "area_percent_of_strongest": null, "kinetic_energy_and_motion": "Zn 53%, Cd 44%"}, {"frequency_cm-1": 192, "symmetry": "A1", "area_percent_of_strongest": null, "kinetic_energy_and_motion": "Cd 51%, Zn 46%"}, {"frequency_cm-1": 202, "symmetry": "A1", "area_percent_of_strongest": null, "kinetic_energy_and_motion": "Cd 51%, Zn 47%"}, {"frequency_cm-1": 202, "symmetry": "B2", "area_percent_of_strongest": null, "kinetic_energy_and_motion": "Zn 50%, Cd 47%"}, {"frequency_cm-1": 324, "symmetry": "A1", "area_percent_of_strongest": null, "kinetic_energy_and_motion": "O 86%"}, {"frequency_cm-1": 349, "symmetry": "A2", "area_percent_of_strongest": null, "kinetic_energy_and_motion": "O 92%"}, {"frequency_cm-1": 358, "symmetry": "B1", "area_percent_of_strongest": null, "kinetic_energy_and_motion": "O 86%"}, {"frequency_cm-1": 358, "symmetry": "B2", "area_percent_of_strongest": null, "kinetic_energy_and_motion": "O 92%"}, {"frequency_cm-1": 360, "symmetry": "B2", "area_percent_of_strongest": null, "kinetic_energy_and_motion": "O 87%"}, {"frequency_cm-1": 376, "symmetry": "A1", "area_percent_of_strongest": null, "kinetic_energy_and_motion": "O 91%"}, {"frequency_cm-1": 384, "symmetry": "A2", "area_percent_of_strongest": null, "kinetic_energy_and_motion": "O 90%"}, {"frequency_cm-1": 391, "symmetry": "B1", "area_percent_of_strongest": null, "kinetic_energy_and_motion": "O 93%"}, {"frequency_cm-1": 394, "symmetry": "A2", "area_percent_of_strongest": null, "kinetic_energy_and_motion": "O 90%"}, {"frequency_cm-1": 394, "symmetry": "B2", "area_percent_of_strongest": null, "kinetic_energy_and_motion": "O 91%"}, {"frequency_cm-1": 399, "symmetry": "A1", "area_percent_of_strongest": null, "kinetic_energy_and_motion": "O 94%"}, {"frequency_cm-1": 409, "symmetry": "B1", "area_percent_of_strongest": null, "kinetic_energy_and_motion": "O 94%"}, {"frequency_cm-1": 432, "symmetry": "A1", "area_percent_of_strongest": null, "kinetic_energy_and_motion": "O 91%; stretches Zn–O"}, {"frequency_cm-1": 443, "symmetry": "B1", "area_percent_of_strongest": null, "kinetic_energy_and_motion": "O 93%; stretches Zn–O"}, {"frequency_cm-1": 444, "symmetry": "B2", "area_percent_of_strongest": null, "kinetic_energy_and_motion": "O 94%"}, {"frequency_cm-1": 454, "symmetry": "A2", "area_percent_of_strongest": null, "kinetic_energy_and_motion": "O 92%; stretches Zn–O"}, {"frequency_cm-1": 456, "symmetry": "A1", "area_percent_of_strongest": null, "kinetic_energy_and_motion": "O 94%; stretches Zn–O"}, {"frequency_cm-1": 464, "symmetry": "B1", "area_percent_of_strongest": null, "kinetic_energy_and_motion": "O 97%"}, {"frequency_cm-1": 475, "symmetry": "A1", "area_percent_of_strongest": null, "kinetic_energy_and_motion": "O 96%; stretches Zn–O"}, {"frequency_cm-1": 479, "symmetry": "B2", "area_percent_of_strongest": null, "kinetic_energy_and_motion": "O 95%; stretches Zn–O"}, {"frequency_cm-1": 483, "symmetry": "A2", "area_percent_of_strongest": null, "kinetic_energy_and_motion": "O 95%"}, {"frequency_cm-1": 484, "symmetry": "B2", "area_percent_of_strongest": null, "kinetic_energy_and_motion": "O 95%; stretches Zn–O"}, {"frequency_cm-1": 511, "symmetry": "A1", "area_percent_of_strongest": null, "kinetic_energy_and_motion": "O 100%; stretches Zn–O"}, {"frequency_cm-1": 513, "symmetry": "B2", "area_percent_of_strongest": null, "kinetic_energy_and_motion": "O 98%; stretches Zn–O"}], "optical_modes_by_where_symmetry_allows_them": {"Raman": "10A2", "Raman and infrared": "13A1 + 9B1 + 13B2"}, "mean_electronic_permittivity": null}, "structure": {"cell": {"a": 7.052, "b": 6.117, "c": 5.57}, "sites": [["Cd", "2a", 0, 0.1581, 0], ["Cd", "4b", 0.2477, 0.3307, 0.498], ["Zn", "2a", 0, 0.8292, 0.4963], ["O", "2a", 0, 0.1361, 0.6028], ["O", "2a", 0, 0.8259, 0.1433], ["O", "4b", 0.233, 0.6771, 0.6003]], "relaxed_in": "r²SCAN", "starting_structure": "a calculated one from the Alexandria database"}, "ground_state": {"method": "r²SCAN", "program": "dft", "energy_above_hull_meV_per_atom": 62, "magnetic_order": "none"}, "notes_on_the_results": {"notes": ["In r²SCAN the crystal has almost no gap, so any laser would be in resonance.", "In r²SCAN the least direct gap is only 0.27 eV, under our limit of 0.3 eV, below which the response to a field may not be converged.", "In r²SCAN the least direct gap is only 0.27 eV, under our limit of 0.7 eV, below which a response of third order depends strongly on the gap, and may not be converged. So the lines' areas, the permittivity and any longitudinal frequency are unsettled, and nothing that rests on them counts as a value.", "Its lines under 50 cm⁻¹ aren't counted among the strongest, in the shares or in the efficiencies. They lie close to the laser's own line, and their areas go nearly as the inverse square of an unsure frequency. As calculated, and in percent of the strongest line above 50 cm⁻¹, the area is 7 at 50 cm⁻¹.", "By the unsettled areas, the line of largest area above 50 cm⁻¹, at 511 cm⁻¹ and of symmetry A1, has an efficiency of 11185 × 10⁻⁹ per cm and steradian, and 62% of the area of all the transverse lines above 50 cm⁻¹. Together, they have 18050 × 10⁻⁹ per cm and steradian.", "In the vibration at 511 cm⁻¹, with the largest move of an atom taken as 0.1 Å, the first-order changes of length include +0.08 to +0.10 Å for Zn–O (1.97 to 1.98 Å long) and −0.05 to 0.00 Å for Cd–O (2.18 to 2.22 Å long, and changing most at 2.20).", "For the three strongest lines above 50 cm⁻¹ by the unsettled areas, the sites with at least 15% of the kinetic energy are: O3 (45%), O1 (34%) and O2 (21%) in the A1 line at 511 cm⁻¹; O3 (55%) and O1 (24%) in the A1 line at 324 cm⁻¹; Cd2 (46%) and Cd1 (40%) in the A1 line at 59 cm⁻¹. An element's sites are numbered in the structure's order.", "With a least direct gap of only 0.27 eV in r²SCAN, the Raman strengths are rough, and in our test a gap of 1.2 eV gave ZnO the wrong strongest line. They grow fast as a gap narrows, so any error in the gap shows in them, and a laser of 2.33 eV that is near the real gap, or above it, gives other strengths, by resonance."]}, "run_times": {"this_property": ["r²SCAN DFPT Γ-point phonons with their ground state, 2 runs (16 atoms): 91 s (160 k-points) and 5.8 min (630 k-points) on 16 vCPUs (AMD EPYC).", "r²SCAN DFPT Γ-point phonons, permittivity and Born charges with their ground state (16 atoms, 160 k-points, 1,848-point k-mesh for the density and further k-points of its own for the field's response): 14 s on one H100 GPU.", "r²SCAN DFPT Raman tensors and χ⁽²⁾ with their ground state (16 atoms, 4×4×4 k-mesh, 640-point k-mesh for the density and further k-points of its own for the field's response): 19 min on 16 vCPUs (AMD EPYC).", "Together these used 7.1 vCPU-hours and 14 s of an H100."]}}